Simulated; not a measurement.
{"formula": "KAgSe2", "space_group": "C2/c", "property": "refractive index and optical absorption", "method": {"name": "r²SCAN+rVV10 by independent particles, moved to HSE06's gap, without excitons, local fields, phonons or spin–orbit coupling", "program": "dft", "known_error": "In our tests on 54 crystals with direct gaps over 1.2 eV, it missed the refractive index measured below the gap by 3% on average, while Abbe numbers were about a quarter too high, and absorption near the edge was often only half the measured."}, "notes": ["Local fields, which are strong in a molecule or a molecular ion, would lower the index most along its bonds, and can halve the birefringence.", "The onsets share the error of HSE06's gap. In our tests on 80 compounds of Cu or Ag, HSE06 missed the measured gap by 0.35 eV on average, and was usually too narrow.", "Coordinates of k are in the reciprocal axes of the conventional cell.", "The remaining notes are on the crystal's structure and ground state.", "r²SCAN+rVV10 puts Cu's and Ag's filled d levels too high, so such a compound's gap is typically 0.6 to 1.1 eV too narrow, and can close."], "values": {"refractive_index_at_long_wavelengths": 2.67, "electronic_permittivity": 7.22, "refractive_index_at_589_nm": 3.63, "refractive_index_at_589_nm_by_polarisation": {"at 46° from a": 2.81, "at 27° from c": 3.63, "along b": 4.45}, "birefringence_at_long_wavelengths": 0.7, "birefringence_at_589_nm": 1.637, "abbe_number": null, "onset_of_direct_absorption_at_1_per_μm_eV": 1.76, "onset_above_band_gap_eV": 0.17, "onset_of_direct_absorption_at_10_per_μm_eV": 2.06, "direct_absorption_at_589_nm_per_μm": 13, "efficiency_of_an_ideal_solar_cell_0.5_μm_thick_by_direct_absorption_percent": 24.3}, "structure": {"cell": {"a": 8.758, "b": 9.583, "c": 5.332, "beta": 108.51}, "sites": [["K", "4e", 0, 0.1437, 0.25], ["Ag", "4e", 0, 0.5454, 0.25], ["Se", "8f", 0.244, 0.3609, 0.1127]], "relaxed_in": "r²SCAN+rVV10", "starting_structure": "a calculated one from the Alexandria database"}, "ground_state": {"method": "r²SCAN+rVV10", "program": "dft", "energy_above_hull_meV_per_atom": 22, "magnetic_order": "none"}, "notes_on_the_results": {"notes": ["Every transition is moved up by 0.57 eV, which makes the least direct gap 1.75 eV, as in HSE06. The band gap in HSE06 is 1.58 eV, and without phonons nothing is absorbed between the two.", "The transition across r²SCAN+rVV10's least direct gap, at the zone-boundary point k = (0, 1, 0), is allowed: its Kane energy 2|p|²/m is 1.76 eV, as a mean over polarisations.", "Some polarisation reaches 1 per μm at 1.75 eV, and at 2.04 eV all of them do, a spread of 0.30 eV. The first polarisation lies along b and the last at 39° from a, 90° apart.", "Up to 9 eV, the mean ε₂, smoothed by 0.1 eV, has peaks of 8.9 at 2.7 eV, 7.3 at 5.4 eV and 5.5 at 7.2 eV.", "Light of 589 nm lies above the direct gap, so the index there is the real part of a complex one, which we haven't tested and which can change fast with the wavelength. The mean index doesn't rise from 656 nm to 486, where it is 3.33 and 3.15, so it has no Abbe number.", "The mean indices, the absorption, its onsets and the efficiency are from n and k averaged over the three principal polarisations, whose permittivities are the eigenvalues of the complex tensor. The electronic permittivity is the mean of those eigenvalues in the static limit, and so needn't be the mean index squared. At 589 nm the three polarisations have indices of 2.81, 3.63 and 4.45, and coefficients 4πk/λ of 2.5, 11 and 26 per μm. The onsets that are given for single polarisations are for linear ones, which needn't be these. Where the polarisations differ much, a real film or powder can be far from their mean, depending on its grains' size and orientation.", "Sunlight (AM1.5G) offers 26.0 mA/cm² above the band gap of 1.58 eV, of which a film 500 nm thick on a mirror, with no reflection at its front, absorbs 20.6 by direct transitions. With only the radiative loss of a perfect absorber with that gap, a film's efficiency would be 24.3%."]}, "run_times": {"this_property": ["HSE06 single point with band energies (8 atoms, 75 k-points, bands at 4 k-points): 34 s on 16 vCPUs (Intel Xeon).", "r²SCAN+rVV10 single point with independent-particle optics (8 atoms, 96 k-points, 48-point k-mesh for the optics, 99 bands, k·p interpolation between the k-points): 49 s on 4 vCPUs (Intel Xeon).", "r²SCAN+rVV10 single point with independent-particle optics (8 atoms, 96 k-points, 1 k-point for the optics, 13 empty bands): 28 s on 4 vCPUs (Intel Xeon).", "Together these used 14 vCPU-minutes."]}}